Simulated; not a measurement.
{"formula": "Sc6TeSe5", "space_group": "C2/m", "property": "electric field gradients and quadrupole couplings", "method": {"name": "r²SCAN", "program": "dft", "known_error": "In our tests on 74 crystals, 83 quadrupole couplings of various elements lay typically 10% from the measured ones, and within 25% four times in five, though small ones can be far off."}, "notes": ["The gradients are for atoms at rest. Vzz is the tensor's principal value of largest size. A coupling is the size of eQVzz/h, for the isotope's tabulated quadrupole moment Q (Stone, IAEA, INDC(NDS)-0833, 2021). A site's number counts its element's sites in the structure's order.", "Spin–orbit coupling is left out, which can move the gradients at and beside Te. In our tests it moved some heavy elements' by next to nothing, and Bi's in Bi₂Se₃ by over half."], "caution": "Some of these results are doubtful; see the notes after them.", "structure": {"cell": {"a": 6.782, "b": 11.763, "c": 6.777, "beta": 109.58}, "sites": [["Sc", "4i", 0.2629, 0, 0.7359], ["Sc", "8j", 0.2328, 0.3257, 0.7257], ["Te", "2a", 0, 0, 0], ["Se", "2d", 0, 0.5, 0.5], ["Se", "4g", 0, 0.3313, 0], ["Se", "4h", 0, 0.1589, 0.5]], "relaxed_in": "r²SCAN", "starting_structure": "a calculated one from the Alexandria database"}, "values": {"sites": {"Sc1": {"Vzz_1e21_V_per_m2": -0.63, "asymmetry": 0.29, "Vzz_axis": "along its bonds to Se and Te", "isotope": "45Sc", "quadrupole_coupling_size_MHz": 3.37, "highest_NQR_line_MHz": 0.716}, "Sc2": {"Vzz_1e21_V_per_m2": -0.48, "asymmetry": 0.7, "Vzz_axis": "along its bonds to Se and Te", "isotope": "45Sc", "quadrupole_coupling_size_MHz": 2.54, "highest_NQR_line_MHz": 0.517}, "Te": {"Vzz_1e21_V_per_m2": 1.0, "asymmetry": 0.47}, "Se1": {"Vzz_1e21_V_per_m2": 3.47, "asymmetry": 0.76}, "Se2": {"Vzz_1e21_V_per_m2": 1.94, "asymmetry": 0.12}, "Se3": {"Vzz_1e21_V_per_m2": 2.22, "asymmetry": 0.37}}}, "ground_state": {"method": "r²SCAN", "program": "dft", "energy_above_hull_meV_per_atom": 56, "magnetic_order": "none"}, "notes_on_the_results": {"notes": ["At Sc1, a coarser mesh of k-points changes the gradient by 6%.", "At Sc2, a coarser mesh of k-points changes the gradient by 8%.", "At Te, Se1, Se2 and Se3, a coarser mesh of k-points may change the gradient by up to a quarter, or by 0.04 × 10²¹ V/m² where it is small."]}, "run_times": {"this_property": ["r²SCAN single point with electric field gradients, 2 runs (12 atoms): 18 s (360 k-points) and 26 s (768 k-points) on 16 vCPUs (AMD EPYC)."]}}